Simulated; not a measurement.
{"material": "Hf0.5Zr0.5O2 with Bi on 18.8% of the cation sites and compensating vacancies on 4.69% of the O sites, stress-free", "series": ["Hf0.5Zr0.5O2 with 6 X on cation sites and 3 anion vacancies, in a cell of 32 formula units, stress-free: the element X changes", "Hf0.5Zr0.5O2 with 2n Bi on cation sites and n anion vacancies, in a cell of 32 formula units, stress-free: the number n changes"], "method": "Plane-wave PAW DFT in our DFT code, with static nuclei, in a neutral periodic cell of 32 formula units, Hf13Zr13Bi6O61. Structures were searched with the learned potential PET-MAD, which also proposed the steps, and relaxed on r²SCAN+rVV10's forces at the k-point (¼, ¼, ¼). Values in r²SCAN, PBEsol and LDA are each relaxed again in that functional, on its own lattice, and HSE06's are single points on the r²SCAN+rVV10 structures. Energies, gaps and charges are taken on four k-points that include Γ, after a search for lower electronic states, which also tries spin in the main method, and in the others if the gap is narrow. A gap is between the last filled and the first empty level there, a defect's included. The smooth cutoff is centred at 570 eV, or 510 eV in HSE06. The cell's edges are free and its angles held. The polar phase's long axis is a, its polar and spacer layers alternate along b, and its polar axis is c. Space groups are those of the pure oxides. The starting state was tested for a plateau by relaxing its atoms further, towards 0.001 eV/Å, and then its cell if they moved, and any fall of over 0.5 meV per formula unit was kept. The reversed states and any minimum on a route weren't tested so. The cations are in one fixed quasi-random arrangement. Coordinations are Hoppe's effective ones, with their weighted bond lengths. The dopants' and vacancies' sites aren't searched again in the reversed state, so it can differ in energy. Uniform reversal is a climbing elastic band on which the rows of anions along c are held in step, as is the ions' net shift along a and b. The atoms are otherwise free. A barrier is its top over the starting state. That top wasn't tested for a second unstable direction, so a lower way may lie beside it. The polarisation is half the charge that a reversal moves along c, by Berry phases. Those phases, and the images' and the reversed state's energies, are at (¼, ¼, ¼). The steepest slope is the field along c at which the band's own path would run downhill throughout. Nothing is relaxed in a field, so it only estimates the intrinsic coercive field. Real films switch by nuclei and moving walls, at lower fields. The free path holds no atoms, and its barrier depends on the cell's size. It was searched with PET-MAD, on which its way between the saddles rests. The other methods have only the saddle that is highest in the main one.", "known_errors": ["The checks against measurements give mean differences, for r²SCAN+rVV10 unless another method is named. Our marks were set beforehand. A value's is in brackets, and changes between compositions or stresses have to be within 50% of their size, with 80% going the right way.", "The polarisation by the tetragonal route, against spontaneous ones inferred from Y-doped HfO2 films: 12% off on 3 values (mark 20%). This met our marks.", "That polarisation, against √3 times the remanent one of (111) HfO2 films with Ce, Y or Zr: 2.1 times as large on 5 values (mark 20%); the changes are 46% off; 2 of 2 go the right way. This missed our marks. A remanent value counts only the part of a film that is polar and switches.", "The steepest slope of a uniform reversal's energy against its polarisation, on the route where it's least, against the coercive fields along c of (111) HfO2 films with Ce, Y or Zr: 7.7 times as large on 5 values (mark 50%). This missed our marks. Films switch by nuclei and moving walls.", "Barriers have no measured values. Other dopants weren't checked, nor the effects of vacancies or strain.", "VASP's r²SCAN+rVV10 differs by 4% on 22 barriers (of 74 meV per formula unit on average).", "In undoped crystals, on 24 barriers (of 106 meV per formula unit on average), the differences from the RPA are 5% for r²SCAN+rVV10, 7% for r²SCAN, 5% for PBEsol, 9% for LDA and 12% for HSE06.", "The free path is searched twice, the second time harder, and the lower sound one is kept. ", "Our DFT code warns that the Berry phases' mesh is coarse, but 2×2×4 k-points changed 15 polarisations by 0.3% at most.", "Another quasi-random arrangement of the dopants changed 48 uniform barriers by 11% on average, and 37 meV per formula unit at most."], "doubts": ["Some of these results are doubtful; see the notes after them."], "starting_state": {"r²SCAN+rVV10": {"a_b_c_A": [5.307, 5.119, 5.156], "volume_per_cation_site_A3": 35.02, "by_element": {"Bi": {"coordination": 5.8, "bond_A": 2.317, "bader_charge_e": 1.99}, "Hf": {"coordination": 6.6, "bond_A": 2.135, "bader_charge_e": 2.73}, "Zr": {"coordination": 6.3, "bond_A": 2.134, "bader_charge_e": 2.68}, "O": {"coordination": 3.3, "bond_A": 2.151, "bader_charge_e": -1.35}}, "mean_anion_shifts_from_fluorite_A": {"tetragonal_along_a": 0.303, "polar_along_c": 0.284, "antipolar_along_c": 0.29}}, "gap_eV": {"r²SCAN+rVV10": 3.15, "HSE06": 3.9}}, "uniform_reversal": {"by the tetragonal structure": {"motion": "The threefold oxygens go back through their fluorite sites, and the same layers end polar.", "no_band_to_a_reversed_state": "In r²SCAN+rVV10 the reversed state relaxed to a structure nearer to the tetragonal phase. It ended 0.38 Å rms from the pure tetragonal phase, with 4 atoms over 0.7 Å from its sites, and 19% of the way to the antipolar phase."}, "with the layers changing roles": {"motion": "The spacer layers turn polar as the polar ones turn into spacers. Halfway is the Pbcn structure, or the tetragonal one where the antipolar shift vanishes.", "barrier_meV_per_formula_unit": {"r²SCAN+rVV10": 56.1, "r²SCAN": 47.8, "PBEsol": 50.7, "HSE06": 44.1}, "polarisation_uC_per_cm2": {"r²SCAN+rVV10": 38.2, "r²SCAN": 37.1, "PBEsol": 38.3}, "steepest_slope_as_a_field_there_and_back_MV_per_cm": {"r²SCAN+rVV10": [11.6, 6.6], "r²SCAN": [9.8, 4.8], "PBEsol": [10.8, 6.4]}, "reversed_state's_energy_meV_per_formula_unit": {"r²SCAN+rVV10": 42.5, "r²SCAN": 40.0, "PBEsol": 40.8}, "antipolar_shift_near_halfway_A": {"r²SCAN+rVV10": 0.26, "r²SCAN": 0.26, "PBEsol": 0.25}, "r²SCAN+rVV10": {"anions'_mean_travel_against_the_cations_A": 0.448, "effective_charge_of_an_anion_over_that_travel_e": -1.96, "images": {"charge_switched_uC_per_cm2": [0.0, 1.7, 4.7, 7.7, 11.2, 15.8, 22.2, 31.1, 39.8, 49.6, 58.9, 69.2, 76.5], "energy_meV_per_formula_unit": [0.0, 1.8, 7.1, 14.5, 23.2, 33.0, 40.8, 43.1, 49.4, 56.0, 54.2, 49.0, 42.5], "largest_force_left_eV_per_A": 0.06}}, "top": {"r²SCAN+rVV10": {"a_b_c_A": [5.361, 5.146, 5.162], "volume_per_cation_site_A3": 35.6, "by_element": {"Bi": {"coordination": 5.7, "bond_A": 2.31, "bader_charge_e": 1.98}, "Hf": {"coordination": 6.1, "bond_A": 2.114, "bader_charge_e": 2.72}, "Zr": {"coordination": 6.2, "bond_A": 2.13, "bader_charge_e": 2.68}, "O": {"coordination": 3.1, "bond_A": 2.143, "bader_charge_e": -1.34}}, "mean_anion_shifts_from_fluorite_A": {"tetragonal_along_a": 0.306, "polar_along_c": -0.006, "antipolar_along_c": 0.255}}, "gap_eV": {"r²SCAN+rVV10": 2.93, "HSE06": 3.68}}}, "across the cation planes": {"motion": "The threefold oxygens go on through a plane of cations, by the Pbcm structure. That moves charge the opposite way to the other two routes.", "barrier_meV_per_formula_unit": {"r²SCAN+rVV10": 121.1, "r²SCAN": 131.9, "PBEsol": 127.6, "LDA": 124.5, "HSE06": 146.6}, "polarisation_uC_per_cm2": {"r²SCAN+rVV10": 60.8, "r²SCAN": 61.8, "PBEsol": 61.1, "LDA": 61.2}, "steepest_slope_as_a_field_there_and_back_MV_per_cm": {"r²SCAN+rVV10": [16.8, 14.3], "PBEsol": [18.2, 15.3], "LDA": [18.2, 15.8]}, "reversed_state's_energy_meV_per_formula_unit": {"r²SCAN+rVV10": 12.1, "r²SCAN": 13.2, "PBEsol": 16.9, "LDA": 15.9}, "no_field": "In r²SCAN the band takes another way, or is too irregular for one.", "r²SCAN+rVV10": {"anions'_mean_travel_against_the_cations_A": 0.669, "effective_charge_of_an_anion_over_that_travel_e": -2.08, "images": {"charge_switched_uC_per_cm2": [0.0, 4.2, 9.0, 22.9, 41.3, 61.3, 77.2, 93.2, 105.0, 114.4, 121.7], "energy_meV_per_formula_unit": [0.0, 5.2, 22.9, 64.8, 114.6, 121.4, 117.6, 80.9, 44.3, 20.5, 12.1], "largest_force_left_eV_per_A": 0.06}}, "top": {"r²SCAN+rVV10": {"a_b_c_A": [5.321, 4.999, 5.169], "volume_per_cation_site_A3": 34.38, "by_element": {"Bi": {"coordination": 5.2, "bond_A": 2.27, "bader_charge_e": 1.93}, "Hf": {"coordination": 6.5, "bond_A": 2.133, "bader_charge_e": 2.71}, "Zr": {"coordination": 6.2, "bond_A": 2.132, "bader_charge_e": 2.66}, "O": {"coordination": 3.1, "bond_A": 2.139, "bader_charge_e": -1.33}}, "mean_anion_shifts_from_fluorite_A": {"tetragonal_along_a": 0.376, "polar_along_c": 0.623, "antipolar_along_c": 0.616}}, "gap_eV": {"r²SCAN+rVV10": 2.51, "HSE06": 3.2}}}}, "easiest_uniform_route": {"r²SCAN+rVV10": "with the layers changing roles", "r²SCAN": "with the layers changing roles", "PBEsol": "with the layers changing roles", "HSE06": "with the layers changing roles"}, "lowest_free_path_found": {"search": "PET-MAD relaxed 8 paths, towards 2 reversed states. The one that was kept, by its r²SCAN+rVV10 top, began as the route with the layers changing roles, taken as a moving front. It has 4 high summits in PET-MAD, of which r²SCAN+rVV10 refined 1.", "barrier_meV_per_formula_unit": {"r²SCAN+rVV10": 47.3, "r²SCAN": 42.7, "PBEsol": 42.3, "HSE06": 40.5}, "r²SCAN+rVV10": {"barrier_eV_per_cell": 1.51, "barrier_over_the_lowest_uniform_one": 0.84, "rows_of_oxygen_at_the_top": {"under a fifth of the way": 0, "on their way": 3, "over four fifths of the way": 13}}, "top": {"r²SCAN+rVV10": {"a_b_c_A": [5.313, 5.155, 5.163], "volume_per_cation_site_A3": 35.35, "by_element": {"Bi": {"coordination": 5.8, "bond_A": 2.316, "bader_charge_e": 1.99}, "Hf": {"coordination": 6.4, "bond_A": 2.125, "bader_charge_e": 2.72}, "Zr": {"coordination": 6.3, "bond_A": 2.13, "bader_charge_e": 2.68}, "O": {"coordination": 3.2, "bond_A": 2.146, "bader_charge_e": -1.35}}, "mean_anion_shifts_from_fluorite_A": {"tetragonal_along_a": 0.301, "polar_along_c": -0.125, "antipolar_along_c": 0.28}}, "gap_eV": {"r²SCAN+rVV10": 2.82, "HSE06": 3.58}}}, "changes": {"from": "Hf0.5Zr0.5O2, stress-free", "the barrier to uniform reversal with the layers changing roles, in meV per formula unit": {"HSE06": -10.2, "methods_agree_on_the_sign": "yes among these, but there is no value in LDA"}, "the barrier to uniform reversal across the cation planes, in meV per formula unit": {"r²SCAN+rVV10": -27.1, "r²SCAN": -29.9, "PBEsol": -24.8, "LDA": -23.8, "HSE06": -34.9, "methods_agree_on_the_sign": "yes"}, "the barrier on the lowest free path found, in meV per formula unit": {"methods_agree_on_the_sign": "yes", "note": "The two paths lead to different reversed states, by different routes, which the methods can rank differently."}, "the polarisation that reverses across the cation planes, in μC/cm²": {"r²SCAN+rVV10": -6.5, "r²SCAN": -6.7, "PBEsol": -5.9, "LDA": -5.5, "methods_agree_on_the_sign": "yes"}}, "r²SCAN+rVV10_structure_at_the_top_with_the_layers_changing_roles": {"cell_A": [[10.722, 0.0, 0.0], [0.0, 10.293, 0.0], [0.0, 0.0, 10.324]], "fractional_positions": {"Bi": "0.9938 0.0101 0.0295; 0.2176 0.4982 0.2680; 0.4801 0.2503 0.2786; 0.5161 0.4879 0.5269; 0.4940 0.7529 0.7669; 0.7359 0.5015 0.2703", "Hf": "0.0335 0.9928 0.5279; 0.9915 0.2592 0.7778; 0.0162 0.4864 0.5300; 0.9831 0.7425 0.2603; 0.2647 0.2546 0.5319; 0.2746 0.7622 0.5161; 0.4912 0.2467 0.7649; 0.5062 0.5154 0.9985; 0.4770 0.7389 0.2541; 0.7454 0.9889 0.7754; 0.7419 0.2345 0.9988; 0.7767 0.2509 0.5353; 0.7557 0.7604 0.0267", "Zr": "0.9849 0.2513 0.2867; 0.9968 0.5143 0.0044; 0.9917 0.7642 0.7763; 0.2290 0.0182 0.2593; 0.2434 0.9815 0.7750; 0.2502 0.2333 0.9856; 0.2401 0.5134 0.7545; 0.2548 0.7520 0.0243; 0.5007 0.0000 0.0267; 0.5285 0.9872 0.5249; 0.7291 0.0203 0.2648; 0.7629 0.5202 0.7477; 0.7843 0.7741 0.5213", "O": "0.1396 0.1658 0.1432; 0.0782 0.1052 0.3736; 0.1845 0.1007 0.6252; 0.1148 0.1334 0.8753; 0.0149 0.4030 0.1622; 0.1313 0.3538 0.4159; 0.1131 0.3679 0.6636; 0.1474 0.3870 0.9191; 0.1266 0.6398 0.1198; 0.0665 0.6016 0.3685; 0.1649 0.6033 0.5994; 0.0926 0.6169 0.8572; 0.0931 0.8872 0.1703; 0.1885 0.9022 0.4163; 0.1226 0.8556 0.6526; 0.1339 0.8680 0.9018; 0.3727 0.1210 0.1177; 0.3282 0.1413 0.3764; 0.4401 0.1542 0.6040; 0.3544 0.1266 0.8567; 0.3736 0.3837 0.4121; 0.3518 0.3666 0.6781; 0.4087 0.3569 0.9322; 0.3884 0.6200 0.1146; 0.3129 0.6589 0.3506; 0.3901 0.6358 0.6239; 0.3426 0.6247 0.8804; 0.3380 0.8663 0.1647; 0.4420 0.8431 0.4221; 0.3692 0.8987 0.6481; 0.3773 0.8854 0.9153; 0.6336 0.1267 0.1257; 0.5742 0.0994 0.3689; 0.6821 0.1083 0.6283; 0.6043 0.1312 0.8855; 0.6500 0.3461 0.4168; 0.6415 0.3572 0.7119; 0.6409 0.3874 0.0476; 0.6260 0.6457 0.1131; 0.5672 0.5922 0.3508; 0.6820 0.6219 0.6067; 0.6041 0.5799 0.8540; 0.5820 0.8887 0.1651; 0.6851 0.8957 0.4108; 0.6354 0.8710 0.6506; 0.6434 0.8842 0.9142; 0.8646 0.1743 0.1390; 0.8336 0.1366 0.3850; 0.9428 0.1531 0.6195; 0.8499 0.1351 0.8614; 0.8932 0.3821 0.4092; 0.8759 0.3861 0.6538; 0.8814 0.3760 0.9108; 0.8870 0.6392 0.1189; 0.8230 0.6596 0.3623; 0.9185 0.6375 0.6320; 0.8466 0.6399 0.8813; 0.8370 0.8831 0.1600; 0.9423 0.8588 0.4170; 0.8789 0.8999 0.6544; 0.8804 0.8766 0.8984"}}, "notes_on_the_results": {"doubts": ["In LDA, the reversed state of the route with the layers changing roles distorted past our own limits for counting it as that phase, or changed its variant. It ended 0.39 Å rms from the pure polar phase, with 7 atoms over 0.7 Å from its sites, and 33% of the way to the tetragonal phase.", "On the route with the layers changing roles, in r²SCAN+rVV10, r²SCAN and PBEsol, an atom ends on another site than its own, as when it fills a vacancy. That hop is part of the route's energies and of the charge that it moves."]}, "run_times": ["tighter r²SCAN+rVV10 relaxations of the phases in our DFT code, 12 runs (93 atoms): 70 to 657 s each on 8 vCPUs (AMD EPYC, Intel Xeon).", "one route's r²SCAN+rVV10 relaxations and elastic bands in our DFT code, with starts and steps from PET-MAD, 3 runs (93 atoms): 1,287 to 2,398 s each on 8 vCPUs (AMD EPYC, Intel Xeon).", "a search for paths with PET-MAD, and its r²SCAN+rVV10 saddles in our DFT code, 2 runs (93 atoms): 1,010 to 1,791 s each on 16 vCPUs (AMD EPYC).", "r²SCAN+rVV10 single points in our DFT code, with a search for lower electronic states and Bader charges (93 atoms): 1,030 s on 16 vCPUs (AMD EPYC).", "the phases, bands and saddle relaxed again in r²SCAN, in our DFT code, with steps from PET-MAD (93 atoms): 6,250 s on 8 vCPUs (AMD EPYC).", "tighter r²SCAN relaxations of the phases in our DFT code (93 atoms): 921 s on 8 vCPUs (Intel Xeon).", "r²SCAN single points in our DFT code, with a search for lower electronic states (93 atoms): 347 s on 16 vCPUs (AMD EPYC).", "the phases, bands and saddle relaxed again in PBEsol, in our DFT code, with steps from PET-MAD (93 atoms): 1,444 s on 8 vCPUs (AMD EPYC).", "tighter PBEsol relaxations of the phases in our DFT code (93 atoms): 138 s on 8 vCPUs (AMD EPYC).", "PBEsol single points in our DFT code, with a search for lower electronic states (93 atoms): 101 s on 16 vCPUs (AMD EPYC).", "the phases, bands and saddle relaxed again in LDA, in our DFT code, with steps from PET-MAD (93 atoms): 969 s on 8 vCPUs (AMD EPYC).", "tighter LDA relaxations of the phases in our DFT code (93 atoms): 471 s on 8 vCPUs (Intel Xeon).", "LDA single points in our DFT code, with a search for lower electronic states (93 atoms): 118 s on 16 vCPUs (AMD EPYC).", "HSE06 single points in our DFT code, with a search for lower electronic states (93 atoms): 60 s on one H200.", "r²SCAN+rVV10 single points in our DFT code, with a search for lower electronic states and Berry phases (93 atoms): 801 s on 16 vCPUs (Intel Xeon).", "r²SCAN single points in our DFT code, with a search for lower electronic states and Berry phases (93 atoms): 894 s on 16 vCPUs (AMD EPYC).", "PBEsol single points in our DFT code, with a search for lower electronic states and Berry phases (93 atoms): 228 s on 16 vCPUs (AMD EPYC).", "LDA single points in our DFT code, with a search for lower electronic states and Berry phases (93 atoms): 112 s on 16 vCPUs (AMD EPYC).", "r²SCAN+rVV10 single points in our DFT code, with a search for lower electronic states (93 atoms): 122 s on 16 vCPUs (AMD EPYC).", "HSE06 single points in our DFT code, with a search for lower electronic states (93 atoms): 14 s on one H100."]}